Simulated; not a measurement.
{"formula": "NaTl3Zn2F8", "space_group": "P-3m1", "property": "refractive index and optical absorption", "method": {"name": "r²SCAN by independent particles, moved to HSE06's gap, without excitons, local fields, phonons or spin–orbit coupling", "program": "dft", "known_error": "In our tests on 54 crystals with direct gaps over 1.2 eV, it missed the refractive index measured below the gap by 3% on average, while Abbe numbers were about a quarter too high, and absorption near the edge was often only half the measured."}, "notes": ["The onsets share the error of HSE06's gap. In our tests on ten halides of Tl or Pb, HSE06 without spin–orbit coupling missed the measured gap by 0.3 eV on average, either way.", "In our tests on five halides of Tl or Pb, HSE06's gap with the coupling was 0.4 to 1.0 eV narrower than the measured one.", "The remaining notes are on the crystal's structure and ground state.", "Without spin–orbit coupling, the gap in r²SCAN of a halide of Tl or Pb is typically about 10% too narrow.", "With spin–orbit coupling a gap in r²SCAN is usually too narrow, so it needn't be nearer the real one than the gap without."], "caution": "Some of these results are doubtful; see the notes after them.", "structure": {"cell": {"a": 5.981, "c": 7.711}, "sites": [["Na", "1a", 0, 0, 0], ["Tl", "1b", 0, 0, 0.5], ["Tl", "2d", "1/3", "2/3", 0.1444], ["Zn", "2d", "1/3", "2/3", 0.7063], ["F", "2d", "1/3", "2/3", 0.4639], ["F", "6i", 0.1652, 0.8348, 0.8062]], "relaxed_in": "r²SCAN", "starting_structure": "a calculated one from the Alexandria database"}, "values": {"refractive_index_at_long_wavelengths": 1.71, "electronic_permittivity": 2.93, "refractive_index_at_589_nm": 1.74, "refractive_index_at_589_nm_by_polarisation": {"across c": 1.73, "along c": 1.77}, "birefringence_at_long_wavelengths": 0.03, "birefringence_at_589_nm": 0.033, "abbe_number": 31, "onset_of_direct_absorption_at_1_per_μm_eV": 5.14, "onset_above_band_gap_eV": 0.07, "onset_of_direct_absorption_at_10_per_μm_eV": 5.27, "direct_absorption_at_589_nm_per_μm": 0, "efficiency_of_an_ideal_solar_cell_0.5_μm_thick_by_direct_absorption_percent": 0.0}, "ground_state": {"method": "r²SCAN", "program": "dft", "energy_above_hull_meV_per_atom": 62, "magnetic_order": "none"}, "notes_on_the_results": {"notes": ["Every transition is moved up by 0.83 eV, which makes the least direct gap 5.14 eV, as in HSE06. The band gap in HSE06 is 5.07 eV, and without phonons nothing is absorbed between the two.", "The transition across r²SCAN's least direct gap, at L, is allowed: its Kane energy 2|p|²/m is 2.40 eV, as a mean over polarisations (1.7 across c and 3.9 along c). That is summed over the 2 transitions within about 0.03 eV of the lowest.", "Up to 12 eV, the mean ε₂, smoothed by 0.1 eV, has peaks of 3.6 at 6.6 eV and 3.3 at 9.2 eV.", "Spin–orbit coupling, which is left out, narrows the least direct gap by 0.16 eV, and may move the onsets by as much."]}, "run_times": {"this_property": ["HSE06 single point with band energies (14 atoms, 36 k-points, bands at 3 k-points): 22 s on 16 vCPUs (Intel Xeon).", "r²SCAN single point with independent-particle optics (14 atoms, 100 k-points, 113 bands, k·p interpolation between the k-points): 43 s on 4 vCPUs (Intel Xeon).", "r²SCAN single point with independent-particle optics (14 atoms, 100 k-points, 1 k-point for the optics, 27 empty bands): 16 s on 4 vCPUs (Intel Xeon).", "Together these used 9.8 vCPU-minutes."]}}